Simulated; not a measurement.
{"formula": "Sr5Ca", "space_group": "Amm2", "property": "relaxed structure and formation energy", "method": {"name": "r²SCAN", "program": "dft", "known_error": "On alloys and other crystals with few anions or none in our tests, it missed measured formation enthalpies by 0.05 eV per atom and volumes by 1.5% on average. Its competing phases and elements may have used any of our builds. Put on one zero, their energies agreed within 0.13 meV per atom in nine of ten, but about one magnetic run in fifty ended in another state."}, "notes": ["A learned potential took the relaxation's first steps, and DFT finished it. No distortion of lower symmetry was looked for, except any that an order of spins or orbitals brings, so the crystal may be unstable against one.", "The hull is built from a list of measured and predicted phases of these elements, in the same method. Most of those were relaxed by a learned potential and then loosely by DFT, which in a few left the potential's cell as it was.", "The states at the Fermi level are averaged over about 0.1 eV.", "A label such as Sr1 counts that element's sites, in the structure's order.", "The formation energy is relative to fcc Sr (ferromagnetic in r²SCAN, unlike the real metal; the moments lower that metal by about 8 meV per Sr atom) and fcc Ca."], "caution": "Some of these results are doubtful; see the notes after them.", "values": {"formation_energy_eV_per_atom": -0.025, "energy_above_hull_meV_per_atom": 0, "cohesive_energy_eV_per_atom": 1.87, "band_gap_eV": 0.0, "states_at_fermi_level_per_eV_per_atom": 0.48, "unenhanced_sommerfeld_coefficient_mJ_per_K2_per_mol_of_atoms": 1.14, "density_g_per_cm3": 2.45, "volume_Å3_per_atom": 54.04, "magnetic_order": "ferrimagnetic", "kind_of_order_is_decided_in_this_method": true, "net_moment_μB_per_formula_unit": 0.04, "dimensions_of_bonding": 3, "is_polar": true, "nearest_neighbours_Å": {"Sr–Ca": 4.19, "Sr–Sr": 4.19}, "neighbours": {"Sr1": "8 Sr at 4.19 to 4.29 Å and 4 Ca at 4.23 Å [anticuboctahedron]", "Sr2": "12 Sr at 4.25 to 4.29 Å [anticuboctahedron]", "Sr3": "10 Sr at 4.19 to 4.26 Å and 2 Ca at 4.22 Å [anticuboctahedron]", "Sr4": "2 Ca at 4.19 Å and 10 Sr at 4.23 to 4.35 Å [anticuboctahedron]", "Sr5": "2 Ca at 4.20 Å and 10 Sr at 4.23 to 4.35 Å [anticuboctahedron]", "Ca": "10 Sr at 4.19 to 4.23 Å and 2 Ca at 4.25 Å [anticuboctahedron]"}, "lowest_mixture_of_other_formulas": [{"formula": "Sr2Ca", "space_group": "P-3m1", "share_of_atoms": 0.5, "formation_energy_eV_per_atom": -0.01, "structure_is_from": "our own calculations"}, {"formula": "Sr", "share_of_atoms": 0.5}], "energy_above_that_mixture_meV_per_atom": -19}, "structure": {"cell": {"a": 6.915, "b": 4.253, "c": 22.053}, "sites": [["Sr", "2a", 0, 0, 0], ["Sr", "2a", 0, 0, 0.331], ["Sr", "2a", 0, 0, 0.6637], ["Sr", "2b", 0.5, 0, 0.2175], ["Sr", "2b", 0.5, 0, 0.8894], ["Ca", "2b", 0.5, 0, 0.5539]], "relaxed_in": "r²SCAN", "before_relaxation": {"source": "a calculated one from the Alexandria database", "space_group": "Amm2", "cell": {"a": 6.963, "b": 4.174, "c": 21.828}, "sites": [["Sr", "2a", 0, 0, 0], ["Sr", "2a", 0, 0, 0.3313], ["Sr", "2a", 0, 0, 0.6634], ["Sr", "2b", 0.5, 0, 0.2182], ["Sr", "2b", 0.5, 0, 0.8911], ["Ca", "2b", 0.5, 0, 0.5546]]}}, "notes_on_the_results": {"notes": ["Another structure of this formula, one from Alexandria in space group Pmmn, lies 36 meV per atom above the crystal.", "DFT often gives a metal weak moments that the real one lacks, so this one's may not be real."]}, "run_times": {"relaxation_and_ground_state": ["The learned potential PET-MAD, first guess at the structure, which DFT may not use (6 atoms): 19 s on 4 vCPUs (AMD EPYC).", "r²SCAN single point, 11 runs (6 atoms): from 14 s (135 k-points, light settings) to 91 s (135 k-points, spin-polarised, light settings) on 4 vCPUs, summing to 9.7 min.", "r²SCAN relaxation, 3 runs (6 atoms): from 10 s (288 k-points, 4 steps) to 44 s (288 k-points, spin-polarised, 4 steps) on 16 vCPUs (AMD EPYC), summing to 77 s.", "r²SCAN relaxation (6 atoms, 120 k-points, 5 steps): 31 s on 4 vCPUs (AMD EPYC).", "r²SCAN single point with band energies, 2 runs (6 atoms, 288 k-points, spin-polarised): 27 s (bands at 73 k-points) and 36 s (bands at 168 k-points) on 16 vCPUs (AMD EPYC).", "Together these used 79 vCPU-minutes."]}}